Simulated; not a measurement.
{"formula": "NbIrB3", "space_group": "Cmcm", "property": "optical response and colour of a metal", "method": {"name": "r²SCAN", "program": "dft", "known_error": "In our tests on 21 metals, its reflectance near 633 nm missed the measured one by 4 percentage points in the median, but by 19 to 28 in copper, TiN and AuAl₂, and in an earlier test by 38 in VN."}, "notes": ["The spectrum is that of independent particles, without local fields or spin–orbit coupling. The free electrons' damping isn't calculated, but taken as 0.1 eV. The transitions between bands are smeared by 0.1 eV, and their lifetimes, which would smooth peaks and dips, are left out.", "A reflectance is a flat surface's at normal incidence, and the colour is that of its mirror reflection in daylight. They and ε are means over polarisations. The film is free-standing and has that mean ε, and the sunlight is AM1.5G. The sphere is far smaller than the wavelength, and a value for a range is a mean over photon energy. The dip is the lowest clear local minimum from 390 to 750 nm, and its place is only rough.", "The lowest plasmon is taken as the first energy at which ε₁ rises through zero with an ε₂ under 2, or under 5 if that zero is sharp."], "values": {"unscreened_plasma_energy_of_free_electrons_eV": 4.49, "least_unscreened_plasma_energy_over_polarisations_eV": 3.25, "polarisation_of_plasmon_and_onset": "along c", "lowest_plasmon_eV": null, "interband_onset_eV": null, "reflectance_percent": {"450 nm": 56, "550 nm": 51, "633 nm": 53, "650 nm": 54}, "permittivity_at_633_nm": {"ε1": 3.3, "ε2": 22}, "dip_in_reflectance": {"wavelength_nm": 550, "reflectance_percent": 51}, "interband_ε2": {"0.5 eV": 61, "0.75 eV": 41, "1 eV": 33, "1.25 eV": 33, "1.5 eV": 30, "2 eV": 21, "3 eV": 16, "5 eV": 9.9}, "colour_CIELAB": {"L*": 77, "a*": 2, "b*": -2, "C*": 3}, "sunlight_absorbed_by_an_opaque_piece_percent": 42, "daylight_through_a_10_nm_film_percent": 20, "width_of_hyperbolic_range_eV": 0.0, "absorption_of_a_small_sphere_in_water_um2_per_um3": {"400 to 700 nm": 12, "700 to 1350 nm": 4.5}, "mean_interband_ε2_from_800_to_2500_nm": 38}, "structure": {"cell": {"a": 3.309, "b": 18.276, "c": 3.17}, "sites": [["Nb", "4c", 0, 0.0734, 0.25], ["Ir", "4c", 0, 0.7969, 0.25], ["B", "4c", 0, 0.376, 0.25], ["B", "4c", 0, 0.4752, 0.25], ["B", "4c", 0, 0.6779, 0.25]], "relaxed_in": "r²SCAN", "starting_structure": "a calculated one from the Alexandria database"}, "ground_state": {"method": "r²SCAN", "program": "dft", "energy_above_hull_meV_per_atom": 47, "magnetic_order": "none"}, "notes_on_the_results": {"notes": ["The free electrons' plasma energy is 4.49 eV (4.7 along a, 3.2 along b and 5.3 along c). The plasmon is given for light polarised along c, where the crystal conducts best. That polarisation's ε₁ first rises through zero at 1.32 eV, but with an ε₂ of 26 that is too damped to count as a plasmon. That polarisation has no plasmon up to 24 eV.", "For light polarised along c, the ε₂ of the transitions between bands is already over 1 at 0.3 eV, the lowest energy that is looked at, so no onset is given.", "The absorption of a small sphere of it in water has no strong, clear peak between 0.5 and 5 eV, but rises to 45 μm² per μm³ by 5 eV. The sphere's plasmon needs ε₁ near −3.5 and a small ε₂.", "From 2.61 eV to 4.04 eV, ε₁ is negative for one polarisation and positive for another, and that is the widest of several such stretches. But to count as hyperbolic it has to be larger in size than ε₂ in both, and no such range is 0.05 eV wide. Within that stretch it comes nearest at 3.28 eV, where ε is 4.6 + 17i along a, −2.6 + 16i along b and 3.4 + 13i along c."]}, "run_times": {"this_property": ["r²SCAN single point with independent-particle optics (10 atoms, 630 k-points, 315-point k-mesh for the optics, 94 bands, k·p interpolation between the k-points): 69 s on 4 vCPUs (AMD EPYC)."]}}